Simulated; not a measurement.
{"formula": "C12H16OSi", "space_group": "P2_1", "property": "electric field gradients and quadrupole couplings", "method": {"name": "r²SCAN+rVV10", "program": "dft", "known_error": "In our tests on 74 crystals, 83 quadrupole couplings of various elements lay typically 10% from the measured ones, and within 25% four times in five, though small ones can be far off."}, "notes": ["The gradients are for atoms at rest. Vzz is the tensor's principal value of largest size. A coupling is the size of eQVzz/h, for the isotope's tabulated quadrupole moment Q (Stone, IAEA, INDC(NDS)-0833, 2021). A site's number counts its element's sites in the structure's order.", "Our tests had no ²H. Where water or a CH₃, NH₃ or NH₄ group turns, a measured coupling is an average, and can be far smaller.", "The remaining notes are on the crystal's structure and ground state.", "In a crystal of molecules, the gap in r²SCAN+rVV10 was typically 35 to 45% narrower than by G₀W₀ in our tests."], "caution": "Some of these results are doubtful; see the notes after them.", "values": {"sites": {"H1": {"Vzz_1e21_V_per_m2": 2.83, "asymmetry": 0.08, "isotope": "2H", "quadrupole_coupling_size_MHz": 0.196, "highest_NQR_line_MHz": 0.151}, "H2": {"Vzz_1e21_V_per_m2": 2.86, "asymmetry": 0.08, "isotope": "2H", "quadrupole_coupling_size_MHz": 0.198, "highest_NQR_line_MHz": 0.152}, "H3": {"Vzz_1e21_V_per_m2": 2.86, "asymmetry": 0.04, "isotope": "2H", "quadrupole_coupling_size_MHz": 0.198, "highest_NQR_line_MHz": 0.15}, "H4": {"Vzz_1e21_V_per_m2": 2.89, "asymmetry": 0.03, "isotope": "2H", "quadrupole_coupling_size_MHz": 0.2, "highest_NQR_line_MHz": 0.151}, "H5": {"Vzz_1e21_V_per_m2": 2.87, "asymmetry": 0.03, "isotope": "2H", "quadrupole_coupling_size_MHz": 0.198, "highest_NQR_line_MHz": 0.15}, "H6": {"Vzz_1e21_V_per_m2": 2.78, "asymmetry": 0.08, "isotope": "2H", "quadrupole_coupling_size_MHz": 0.192, "highest_NQR_line_MHz": 0.148}, "H7": {"Vzz_1e21_V_per_m2": 2.85, "asymmetry": 0.09, "isotope": "2H", "quadrupole_coupling_size_MHz": 0.197, "highest_NQR_line_MHz": 0.152}, "H8": {"Vzz_1e21_V_per_m2": 2.77, "asymmetry": 0.03, "isotope": "2H", "quadrupole_coupling_size_MHz": 0.192, "highest_NQR_line_MHz": 0.145}, "H9": {"Vzz_1e21_V_per_m2": 2.84, "asymmetry": 0.03, "isotope": "2H", "quadrupole_coupling_size_MHz": 0.196, "highest_NQR_line_MHz": 0.149}, "H10": {"Vzz_1e21_V_per_m2": 2.72, "asymmetry": 0.01, "isotope": "2H", "quadrupole_coupling_size_MHz": 0.188, "highest_NQR_line_MHz": 0.142}, "H11": {"Vzz_1e21_V_per_m2": 2.89, "asymmetry": 0.06, "isotope": "2H", "quadrupole_coupling_size_MHz": 0.2, "highest_NQR_line_MHz": 0.153}, "H12": {"Vzz_1e21_V_per_m2": 2.85, "asymmetry": 0.05, "isotope": "2H", "quadrupole_coupling_size_MHz": 0.197, "highest_NQR_line_MHz": 0.15}, "H13": {"Vzz_1e21_V_per_m2": 2.89, "asymmetry": 0.03, "isotope": "2H", "quadrupole_coupling_size_MHz": 0.2, "highest_NQR_line_MHz": 0.151}, "H14": {"Vzz_1e21_V_per_m2": 2.87, "asymmetry": 0.03, "isotope": "2H", "quadrupole_coupling_size_MHz": 0.198, "highest_NQR_line_MHz": 0.15}, "H15": {"Vzz_1e21_V_per_m2": 2.86, "asymmetry": 0.03, "isotope": "2H", "quadrupole_coupling_size_MHz": 0.198, "highest_NQR_line_MHz": 0.15}, "H16": {"Vzz_1e21_V_per_m2": 2.83, "asymmetry": 0.03, "isotope": "2H", "quadrupole_coupling_size_MHz": 0.196, "highest_NQR_line_MHz": 0.148}, "Si": {"Vzz_1e21_V_per_m2": 1.82, "asymmetry": 0.53}, "C1": {"Vzz_1e21_V_per_m2": 2.39, "asymmetry": 0.49}, "C2": {"Vzz_1e21_V_per_m2": 2.55, "asymmetry": 0.4}, "C3": {"Vzz_1e21_V_per_m2": -1.1, "asymmetry": 0.31}, "C4": {"Vzz_1e21_V_per_m2": 2.86, "asymmetry": 0.73}, "C5": {"Vzz_1e21_V_per_m2": 2.42, "asymmetry": 0.78}, "C6": {"Vzz_1e21_V_per_m2": 5.5, "asymmetry": 0.07}, "C7": {"Vzz_1e21_V_per_m2": -0.67, "asymmetry": 0.53}, "C8": {"Vzz_1e21_V_per_m2": -1.73, "asymmetry": 0.22}, "C9": {"Vzz_1e21_V_per_m2": 2.33, "asymmetry": 0.83}, "C10": {"Vzz_1e21_V_per_m2": -0.92, "asymmetry": 0.39}, "C11": {"Vzz_1e21_V_per_m2": -1.14, "asymmetry": 0.06}, "C12": {"Vzz_1e21_V_per_m2": 2.37, "asymmetry": 0.78}, "O": {"Vzz_1e21_V_per_m2": -17.3, "asymmetry": 0.33, "Vzz_axis": "at 90° to its shortest bond (to C)", "isotope": "17O", "quadrupole_coupling_size_MHz": 10.7, "highest_NQR_line_MHz": 3.15}}}, "structure": {"cell": {"a": 5.914, "b": 7.327, "c": 12.732, "beta": 101.99}, "sites": [["H", "2a", -0.0026, 0, 0.12], ["H", "2a", -0.0069, 0.4492, 0.6976], ["H", "2a", -0.021, 0.7503, 0.6471], ["H", "2a", 0.0012, 0.8832, 0.5338], ["H", "2a", 0.1129, 0.6588, 0.5458], ["H", "2a", 0.1877, 0.3333, 0.0291], ["H", "2a", 0.1744, 0.226, 0.6159], ["H", "2a", 0.2774, 0.2359, 0.2182], ["H", "2a", 0.3157, 0.5465, 0.402], ["H", "2a", 0.3557, 0.0343, 0.0238], ["H", "2a", 0.2966, 0.6802, 0.2223], ["H", "2a", 0.2883, 0.7233, 0.0197], ["H", "2a", 0.4333, 0.3755, 0.4954], ["H", "2a", 0.4212, 0.071, 0.3105], ["H", "2a", 0.4092, 0.0763, 0.5127], ["H", "2a", 0.4636, 0.6303, 0.8013], ["Si", "2a", 0.3777, 0.8692, 0.6622], ["C", "2a", 0.0937, 0.3776, 0.8638], ["C", "2a", 0.0888, 0.3467, 0.7505], ["C", "2a", 0.0897, 0.7821, 0.5908], ["C", "2a", 0.1994, 0.2818, 0.9505], ["C", "2a", 0.1917, 0.2159, 0.7024], ["C", "2a", 0.2341, -0.0019, 0.8516], ["C", "2a", 0.3428, 0.1106, 0.9492], ["C", "2a", 0.3392, 0.0604, 0.7584], ["C", "2a", 0.4349, 0.6421, 0.1826], ["C", "2a", 0.4468, 0.185, 0.2588], ["C", "2a", 0.4756, 0.4767, 0.4395], ["C", "2a", 0.4305, 0.6656, 0.0778], ["O", "2a", 0.0885, 0.8809, 0.8489]], "relaxed_in": "r²SCAN+rVV10", "starting_structure": "a measured one from the Crystallography Open Database"}, "ground_state": {"method": "r²SCAN+rVV10", "program": "dft", "energy_above_hull_meV_per_atom": 248, "magnetic_order": "none"}, "notes_on_the_results": {"notes": ["By Löwdin's projections, O's p orbital along the axis of Vzz holds 1.84 electrons, and the two across it 1.44 each on average. These counts move charge from anions to cations, so they compare only between sites with like neighbours, and to about 0.03 electron. In our tests such counts followed large changes of a gradient, but not always those of about 10%.", "Where the asymmetry is near 1, Vzz's sign and axis say little.", "The remaining notes are on the crystal's structure and ground state.", "Its volume ends 7% smaller than in the measured structure from which it began. The calculation leaves out thermal and zero-point expansion."]}, "run_times": {"this_property": ["r²SCAN+rVV10 single point with electric field gradients (60 atoms, 72 k-points): 24 s on 16 vCPUs (AMD EPYC).", "r²SCAN+rVV10 single point (60 atoms, 72 k-points): 31 s on 16 vCPUs (AMD EPYC).", "Together these used 15 vCPU-minutes."]}}